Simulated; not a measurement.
{"formula": "KNa3Ag2As2", "space_group": "Pm", "property": "orbital make-up of the electronic states", "method": {"name": "r²SCAN, with Löwdin's projections of the states", "program": "our DFT code", "known_error": "In our tests on 61 crystals, our DFT code and VASP agreed within 0.05 eV on a centre and 1 point on a share nine times in ten, but another choice of orbitals often changes a share by 10 to 60% of itself, and typically moves a centre by 0.1 eV, or by 0.3 for an early metal's d and 0.7 for a metal's p."}, "notes": ["Our DFT code projects the states on free atoms' orbitals, made orthogonal by Löwdin's method, and our own script averages over energy, so counts and shares are approximate.", "A shell's centre is the mean energy of the middle 80% of its filled states, over all its element's atoms, and its marks are the means around their 10% and 90% points. Its count includes its share of the bonds, so a formally empty shell has one too.", "Energies are from the valence-band top, and states are counted down to −12 eV, or −17 for K 3p, As 4s and As 4p. A shell may have gaps between its marks, so its centre is a mean and needn't be a level. Weight in a distant band can pull a mark far out, and the centre too.", "The shares of the highest filled and the lowest empty state are means over any states that are degenerate with them. Those within 0.3 eV can differ, since a flatter band nearby can outweigh that state."], "caution": "Some of these results are doubtful; see the notes after them.", "values": {"filled_shells": {"K 3p": {"electrons_per_atom": 6.0, "centre_eV": -14.17, "lower_mark_eV": -14.2, "upper_mark_eV": -14.1}, "Ag 4d": {"electrons_per_atom": 9.8, "centre_eV": -4.23, "lower_mark_eV": -4.9, "upper_mark_eV": -3.3}, "As 4s": {"electrons_per_atom": 1.8, "centre_eV": -9.82, "lower_mark_eV": -10.2, "upper_mark_eV": -6.6}, "As 4p": {"electrons_per_atom": 4.5, "centre_eV": -1.28, "lower_mark_eV": -3.8, "upper_mark_eV": -0.4}}, "shares_within_0.3_eV_of_the_valence_band_top_percent": {"As 4p": 76, "Ag 4d": 12, "the rest": 11}, "shares_within_0.3_eV_of_the_conduction_band_bottom_percent": {"As 4p": 9, "As 4s": 6, "Ag 4d": 3, "the rest": 82}, "shares_of_the_highest_filled_state_percent": {"As 4p": 87, "Ag 4d": 7, "the rest": 6}, "shares_of_the_lowest_empty_state_percent": {"As 4s": 8, "As 4p": 4, "Ag 4d": 4, "the rest": 84}}, "structure": {"cell": {"a": 5.791, "b": 5.686, "c": 6.108, "beta": 101.01}, "sites": [["K", "1a", 0, 0, 0], ["Na", "1a", 0.3572, 0, 0.6547], ["Na", "1b", 0.0787, 0.5, 0.3675], ["Na", "1b", 0.7156, 0.5, 0.6979], ["Ag", "2c", 0.541, 0.2517, 0.1829], ["As", "1a", 0.8035, 0, 0.4715], ["As", "1b", 0.273, 0.5, 0.8945]], "relaxed_in": "r²SCAN", "starting_structure": "a calculated one from the Open Quantum Materials Database"}, "ground_state": {"method": "r²SCAN", "program": "our DFT code", "energy_above_hull_meV_per_atom": 24, "magnetic_order": "none"}, "notes_on_the_results": {"notes": ["The highest energy at which K 3p holds most of the states is −14.13 eV, and the next band begins 3.70 eV above that.", "The rest of the states lies in shells that aren't named, such as most elements' outer s, or in no orbital, as between the atoms. At the conduction-band bottom it is so large that the named shells are a poor description. Most metals' empty p shells aren't projected on, so their neighbours' counts and shares take in part of that weight.", "The remaining notes are on the crystal's structure and ground state.", "At its size, the gap in r²SCAN is typically 20 to 40% too narrow, by our tests, and can be under half the real one."]}, "run_times": {"this_property": ["Our DFT code, r²SCAN single point with density of states (8 atoms, 5×5×5 k-mesh, 10×10×10 k-mesh for the density of states): 46 s on 16 vCPUs (Intel Xeon)."]}}